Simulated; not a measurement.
{"material": "amorphous Al₄₀Hf₃₁Nb₂₉ oxide", "family": "amorphous high-κ oxides", "design": {"base": "Hf", "second": "Nb", "second_percent": 29, "third": "Al", "third_percent": 40, "fourth": null, "fourth_percent": 0, "nitrogen": 0}, "nominal_atomic_percent": {"Al": 13.58, "Hf": 10.53, "Nb": 9.85, "O": 66.04}, "method": "One cell of this glass, which learned potentials quenched from the melt and DFT then relaxed. One cell's values scatter about the glass's. Springs kept the hot anions from pairing. So fast a quench leaves more disorder than a real glass has, and the composition may really crystallise or unmix. VASP then calculated the cells in r²SCAN+rVV10 at one k-point, without spin. A learned potential proposes how the ions follow a strain or a field, and directions in which it slides are pinned. That can leave one cell's modulus a fifth too high. The moduli are Voigt's averages, an upper bound. Neighbours are counted within 1.32 times the cation's usual distance to its three nearest anions, and their means are over the cations. The mean bond length averages each kind of bond's median. The formation energy is from the elements' crystals and molecules, with no correction. The electrons' responses are plain r²SCAN's. The spectrum is of independent electrons on a finer mesh, with the empty bands raised by HSE06's shift. Tauc's line is fitted where α is 30,000 to 200,000 per cm, and no gap is given where it ends well below the cells' lowest transitions. The index is at 633 nm, from ε∞ in a finite field, with that spectrum's dispersion.", "check_against_measurements": {"summary": "Against measurements on dense films and bulk glasses of oxides and oxynitrides, this method's mean error, and its root-mean-square error in a change, were: density 1% low and 5% (45 cases); Young's modulus 18% low and 21% (29 cases); index 1% high and 3% (34 cases); dielectric constant κ 3% low and 37% (76 cases); Tauc gap 13% low and 23% (31 cases, and 1 with no value). Over amorphous materials of all sorts, they were 1% high and 2% for 50 bond lengths, and 1% high and 13% for 53 coordination numbers. No formation energy or thermal conductivity was compared.", "properties": {"density": {"bar": "met", "least_change_taken_as_resolved": "12%"}, "Young's modulus": {"bar": "missed, with an error in a change of 21% (23% among films), against a bar of 11% and 64% for predicting no change", "least_change_taken_as_resolved": "26%"}, "refractive index": {"bar": "missed, with an error in a change of 4.1% among films, against a bar of 3.5% and 19% for predicting no change", "least_change_taken_as_resolved": "7%"}, "dielectric constant κ": {"bar": "missed, with an error in a change of 37% (45% among films), against a bar of 15% and 90% for predicting no change", "least_change_taken_as_resolved": "57%"}, "Tauc gap": {"bar": "missed, with an error in a change of 23%, against a bar of 9% and 39% for predicting no change", "least_change_taken_as_resolved": "26%"}, "mean bond length": {"bar": "missed, with an error in a change of 2.7% among films, against a bar of 2% and 22% for predicting no change", "least_change_taken_as_resolved": "4%"}, "mean coordination number": {"bar": "missed, with an error in a change of 13% (15% among films), against a bar of 10% and 69% for predicting no change", "least_change_taken_as_resolved": "17%"}}}, "atoms_in_the_cell": {"Al": 14, "Hf": 11, "Nb": 10, "O": 68}, "density_g_per_cm3": 5.689, "youngs_modulus_gpa": 131.404, "mean_coordination": 5.514, "mean_bond_length_angstrom": 1.969, "formation_energy_ev_per_atom": -3.26, "bulk_modulus_gpa": 110.427, "shear_modulus_gpa": 50.475, "failures": [], "structure_from_the_learned_potential": {"cubic_cell_side_angstrom": 10.84, "positions_angstrom": {"Al": [[1.067, 7.755, 5.146], [6.575, 0.512, 4.231], [10.443, 9.174, 7.455], [7.508, 8.763, 7.619], [5.44, 7.313, 1.302], [9.519, 0.845, 8.04], [6.296, 5.151, 3.635], [7.623, 6.371, 9.383], [5.18, 0.13, 7.05], [6.142, 4.565, 0.686], [1.141, 3.846, 2.478], [9.953, 7.777, 10.265], [6.273, 9.344, 9.997], [8.931, 8.362, 4.81]], "Hf": [[10.716, 1.317, 0.833], [2.725, 8.068, 0.072], [2.182, 0.403, 8.673], [0.932, 6.097, 7.8], [10.351, 4.765, 0.115], [0.323, 8.505, 2.1], [5.687, 8.505, 4.526], [2.949, 2.827, 10.733], [3.679, 3.159, 7.353], [3.466, 8.35, 7.736], [5.793, 6.035, 6.703]], "Nb": [[0.81, 2.798, 6.106], [10.136, 5.504, 4.206], [8.04, 9.585, 1.745], [8.109, 3.051, 5.312], [1.376, 0.269, 3.642], [4.168, 5.563, 9.632], [4.017, 2.429, 3.318], [2.973, 4.879, 4.694], [6.875, 3.12, 8.19], [7.83, 1.652, 0.151]], "O": [[3.542, 10.36, 7.32], [2.882, 4.134, 2.787], [2.515, 6.793, 9.062], [3.839, 6.43, 0.518], [7.444, 6.807, 7.611], [6.9, 4.145, 6.345], [3.647, 1.776, 9.179], [5.558, 10.522, 5.391], [1.337, 3.96, 0.632], [1.382, 9.351, 4.207], [0.329, 7.073, 3.547], [3.063, 2.831, 5.185], [0.385, 10.584, 2.05], [9.308, 1.053, 9.807], [10.507, 2.255, 7.382], [4.081, 4.98, 6.313], [10.438, 4.866, 2.351], [10.497, 7.786, 8.573], [7.738, 4.125, 3.824], [6.189, 5.928, 10.358], [6.11, 5.691, 2.006], [5.728, 1.805, 3.453], [9.296, 9.021, 3.19], [7.029, 3.11, 0.98], [4.852, 6.899, 8.385], [6.023, 9.789, 8.193], [4.905, 7.981, 2.857], [7.637, 8.286, 9.474], [8.844, 9.996, 7.671], [5.303, 4.353, 8.315], [0.089, 6.21, 5.894], [1.753, 7.971, 6.846], [9.019, 6.298, 10.547], [7.489, 8.713, 5.731], [7.86, 4.401, 9.044], [2.228, 8.889, 1.708], [1.728, 4.436, 6.741], [10.346, 8.675, 5.778], [9.552, 2.991, 0.43], [7.111, 8.109, 1.304], [2.895, 4.237, 9.077], [6.195, 6.466, 4.779], [0.516, 1.236, 4.976], [1.433, 1.266, 10.426], [0.635, 7.299, 0.375], [3.155, 0.685, 3.709], [8.728, 6.641, 4.338], [6.616, 1.803, 9.51], [8.126, 2.0, 7.237], [8.781, 0.727, 1.6], [9.812, 3.807, 5.433], [3.734, 2.006, 1.526], [6.842, 9.94, 3.242], [4.882, 8.595, 10.805], [1.051, 4.198, 4.319], [9.658, 9.038, 0.631], [2.107, 1.85, 7.22], [4.863, 4.21, 4.012], [6.982, 10.593, 0.242], [4.595, 4.033, 0.064], [4.687, 7.921, 6.173], [0.051, 4.964, 9.084], [0.337, 10.677, 8.015], [5.285, 1.917, 7.082], [2.523, 6.63, 4.692], [2.576, 9.39, 9.424], [8.047, 1.32, 4.684], [0.831, 2.097, 2.438]]}}, "structure_relaxed_by_dft": {"cubic_cell_side_angstrom": 10.835, "positions_angstrom": {"Al": [[1.059, 7.736, 5.142], [6.567, 0.51, 4.223], [10.442, 9.173, 7.455], [7.51, 8.762, 7.61], [5.437, 7.311, 1.302], [9.528, 0.852, 8.032], [6.306, 5.154, 3.633], [7.619, 6.374, 9.38], [5.182, 0.134, 7.046], [6.14, 4.561, 0.683], [1.132, 3.845, 2.478], [9.967, 7.764, 10.268], [6.267, 9.34, 9.986], [8.931, 8.372, 4.807]], "Hf": [[10.708, 1.304, 0.834], [2.729, 8.069, 0.083], [2.186, 0.405, 8.673], [0.93, 6.092, 7.794], [10.335, 4.762, 0.126], [0.329, 8.483, 2.112], [5.677, 8.504, 4.523], [2.94, 2.817, 10.727], [3.682, 3.159, 7.361], [3.465, 8.345, 7.743], [5.789, 6.042, 6.696]], "Nb": [[0.821, 2.793, 6.11], [10.103, 5.481, 4.209], [8.047, 9.579, 1.736], [8.107, 3.04, 5.311], [1.35, 0.269, 3.633], [4.159, 5.564, 9.632], [4.006, 2.431, 3.31], [2.977, 4.881, 4.688], [6.878, 3.129, 8.181], [7.826, 1.647, 0.154]], "O": [[3.552, 10.353, 7.333], [2.878, 4.123, 2.781], [2.52, 6.787, 9.067], [3.842, 6.426, 0.53], [7.447, 6.794, 7.603], [6.888, 4.14, 6.339], [3.652, 1.78, 9.169], [5.547, 10.519, 5.383], [1.331, 3.958, 0.63], [1.35, 9.339, 4.199], [0.329, 7.048, 3.551], [3.047, 2.845, 5.182], [0.394, 10.568, 2.026], [9.306, 1.048, 9.803], [10.524, 2.271, 7.413], [4.097, 4.968, 6.31], [10.417, 4.86, 2.347], [10.506, 7.788, 8.576], [7.768, 4.153, 3.83], [6.18, 5.926, 10.351], [6.125, 5.693, 2.0], [5.725, 1.82, 3.473], [9.302, 9.02, 3.185], [7.007, 3.096, 0.986], [4.855, 6.896, 8.382], [6.032, 9.798, 8.184], [4.897, 7.983, 2.848], [7.624, 8.283, 9.459], [8.844, 9.998, 7.658], [5.295, 4.345, 8.323], [0.08, 6.193, 5.895], [1.761, 7.952, 6.837], [9.009, 6.303, 10.55], [7.483, 8.713, 5.729], [7.857, 4.412, 9.047], [2.231, 8.873, 1.73], [1.741, 4.437, 6.741], [10.341, 8.658, 5.786], [9.536, 2.982, 0.44], [7.103, 8.11, 1.285], [2.879, 4.234, 9.074], [6.198, 6.47, 4.772], [0.495, 1.25, 4.971], [1.432, 1.273, 10.414], [0.637, 7.27, 0.39], [3.124, 0.703, 3.721], [8.724, 6.66, 4.33], [6.634, 1.804, 9.49], [8.145, 2.015, 7.219], [8.779, 0.716, 1.604], [9.816, 3.791, 5.444], [3.727, 1.986, 1.522], [6.841, 9.934, 3.233], [4.873, 8.587, 10.784], [1.049, 4.216, 4.304], [9.664, 9.035, 0.624], [2.127, 1.836, 7.199], [4.86, 4.224, 3.992], [6.974, 10.587, 0.242], [4.588, 4.031, 0.071], [4.687, 7.916, 6.179], [0.05, 4.973, 9.089], [0.346, 10.675, 8.001], [5.293, 1.918, 7.075], [2.526, 6.631, 4.683], [2.551, 9.382, 9.423], [8.048, 1.313, 4.67], [0.818, 2.097, 2.437]]}}, "run_times": ["melt and quench on the learned potential PET-MAD-S 1.6, 6 runs (100 to 103 atoms): 3,661 to 7,045 s each on 4 vCPUs (AMD EPYC, Intel Xeon).", "r²SCAN+rVV10 relaxation in VASP, 6 runs (100 to 103 atoms): 209 to 573 s each on 16 vCPUs (AMD EPYC, Intel Xeon).", "r²SCAN response to a field in VASP, 4 runs (100 to 103 atoms): 958 to 2,873 s each on 16 vCPUs (AMD EPYC, Intel Xeon).", "r²SCAN+rVV10 force constants in VASP, 4 runs (100 to 103 atoms): 583 to 881 s each on 16 vCPUs (AMD EPYC).", "r²SCAN+rVV10 elastic constants in VASP, 6 runs (100 to 103 atoms): 760 to 1,417 s each on 16 vCPUs (AMD EPYC, Intel Xeon).", "HSE06 levels in VASP, 4 runs (100 to 103 atoms): 163 to 279 s each on 16 vCPUs (AMD EPYC, Intel Xeon).", "r²SCAN optical spectrum in VASP, 4 runs (100 to 103 atoms): 487 to 1,029 s each on 16 vCPUs (AMD EPYC)."]}